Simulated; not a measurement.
{"series": "Selective deposition: a molecule's loss from a layer of SiMe₃(NMe₂) [(dimethylamino)trimethylsilane] on bare C54-TiSi₂(001), by each co-reactant", "what_changes": "the co-reactant", "about": "These values are gathered from the members' own records, and the series may have further members that aren't given here. A pair of members is compared in the methods that have both. The methods disagree on it if two put it in opposite orders, each by more than any stated margin, and it's otherwise too close to tell if one is within that margin. Signs are counted likewise. A percentage is null where the mean size is within the margin. Agreement between methods doesn't show that they're right.", "quantities": [{"quantity": "the energy of the fastest reaction's top, from the reactants, in eV", "methods_and_checks": ["Each member is the first loss from one small, full layer, of a molecule from its better-held half (or of the nearest pairs, for a disulfide). A molecule's going back as it came is left out of the losses by heat. Which sorts were searched depends on what lies near those molecules, such as a proton of the face's, so a difference between members may be their packings' doing. A lower path, or another reaction altogether, may exist. Plane-wave PAW DFT on slabs in the DFT code. Learned potentials proposed the structures, r²SCAN+rVV10 converged them, and any other method is a single point on those. Energies have no zero-point terms. The fastest of the searched reactions is taken for each member, by transition-state theory at 250 °C and 10 Pa, so its sort can change along the series. No rate can exceed the gas's collisions with a site. A star marks what is bound to the surface, and an amorphous face is one small patch, whose sites may not be typical. A product can fall back until its by-product leaves, or until a further step uses it up, which is assumed to take a second. An H atom that splits off an arriving molecule on a metal is assumed not to return. This method's transition states missed our check against measurements: r²SCAN+rVV10 put 18 of 19, mostly of small molecules on silicon and metals, lower against the gas than experiments do, and was off by 0.38 eV on average (76% of their mean size, or 3.7 decades in a rate at 250 °C), and rev-vdW-DF2 by 0.30 eV (59%). A second check judged r²SCAN+rVV10's mean errors by pass marks that we fixed beforehand. Its measurements are mostly of small molecules, and its desorptions mostly of weakly bound ones, near 200 K. The 55 free-energy barriers to desorption from metals were 22% off, mostly too high, which passes, but is no better than guessing one value for all (rev-vdW-DF2 was 30% off, mostly too low, and misses). Without Au and Ag r²SCAN+rVV10's error is 32%, which would miss. The 31 on bare oxides and graphite were 18% off, which passes (rev-vdW-DF2 was 29% off, and misses). The 20 prefactors of desorption were 1.5 decades off, mostly too high, which only just passes, but is no better than guessing one value for all. The 16 free-energy barriers to a first reaction on metals were 26% off, mostly too low, which misses (rev-vdW-DF2 was 26% off, mostly too low, and misses). The 14 free-energy barriers to a layer's decomposition on metals were 51% off, mostly too high, which misses, and is no better than guessing one value for all (rev-vdW-DF2 was 50% off, and misses). The worst was four times too high, in a perfect layer that left its fragments no free site, and 3 more layers gave no value. The 10 chances that a precursor reacts at a collision were 4.2 decades off, too high in 8, which misses, and is no better than guessing one value for all (rev-vdW-DF2 was 4.0 decades off, too high in 8, and misses). About half of those references are our estimates from the dose that saturates a face, whereas the calculation is for its best site. The 12 chances that H₂ or CH₄ reacts at a collision with a metal were 1.6 decades off, too high in 12, which passes (rev-vdW-DF2 was 1.0 decades off, too high in 10, and passes). The 43 full layers' densities were 27% off, which misses. On metals the outcome was right for 42 of 43 molecules that react on heating, and 18 of 27 that leave whole, which misses. Another 5 of its slowest cases hadn't ended. No rate was checked for a precursor of Mo, Ru or Hf, on a native oxide, or for any precursor on a layer. These are calculated steps on ideal slabs, and no forecast of whether or where a film grows, even where the methods agree. A rule that we built on such steps called 22 of 50 published cases of selective deposition rightly (44%), where always saying “no selectivity” gets 25."], "members": [{"member": "H₂ [hydrogen]", "note": "C₅H₁₄NSi* + H₂ → SiMe₃(NMe₂) + H*. ", "r²SCAN+rVV10": 1.0, "rev-vdW-DF2": 0.94, "optB88-vdW": 0.99}, {"member": "H₂O [water]", "note": "C₅H₁₄NSi* + H₂O → SiMe₃(NMe₂) + OH*. ", "r²SCAN+rVV10": 0.06, "rev-vdW-DF2": 0.07, "optB88-vdW": 0.02}], "agreement": {"margin": 0.03, "all methods": {"on_each_member's_sign": {"agree": 1, "disagree": 0, "too_close_to_tell": 1}, "on_each_pair's_order": {"agree": 1, "disagree": 0}}, "rev-vdW-DF2 against r²SCAN+rVV10": {"on_each_member's_sign": {"agree": 2, "disagree": 0}, "on_each_pair's_order": {"agree": 1, "disagree": 0}, "mean_difference": -0.025, "mean_absolute_difference_as_percent_of_the_mean_size": 6.6, "mean_absolute_difference_in_changes_between_members_as_percent_of_their_mean_size": 7.4}, "optB88-vdW against r²SCAN+rVV10": {"on_each_member's_sign": {"agree": 1, "disagree": 0, "too_close_to_tell": 1}, "on_each_pair's_order": {"agree": 1, "disagree": 0}, "mean_difference": -0.025, "mean_absolute_difference_as_percent_of_the_mean_size": 4.7, "mean_absolute_difference_in_changes_between_members_as_percent_of_their_mean_size": 3.2}}}, {"quantity": "the fastest reaction's barrier from the bound molecule, in eV", "methods_and_checks": ["Each member is the first loss from one small, full layer, of a molecule from its better-held half (or of the nearest pairs, for a disulfide). A molecule's going back as it came is left out of the losses by heat. Which sorts were searched depends on what lies near those molecules, such as a proton of the face's, so a difference between members may be their packings' doing. A lower path, or another reaction altogether, may exist. Plane-wave PAW DFT on slabs in the DFT code. Learned potentials proposed the structures, r²SCAN+rVV10 converged them, and any other method is a single point on those. Energies have no zero-point terms. The fastest of the searched reactions is taken for each member, by transition-state theory at 250 °C and 10 Pa, so its sort can change along the series. No rate can exceed the gas's collisions with a site. A star marks what is bound to the surface, and an amorphous face is one small patch, whose sites may not be typical. A product can fall back until its by-product leaves, or until a further step uses it up, which is assumed to take a second. An H atom that splits off an arriving molecule on a metal is assumed not to return. This method's transition states missed our check against measurements: r²SCAN+rVV10 put 18 of 19, mostly of small molecules on silicon and metals, lower against the gas than experiments do, and was off by 0.38 eV on average (76% of their mean size, or 3.7 decades in a rate at 250 °C), and rev-vdW-DF2 by 0.30 eV (59%). A second check judged r²SCAN+rVV10's mean errors by pass marks that we fixed beforehand. Its measurements are mostly of small molecules, and its desorptions mostly of weakly bound ones, near 200 K. The 55 free-energy barriers to desorption from metals were 22% off, mostly too high, which passes, but is no better than guessing one value for all (rev-vdW-DF2 was 30% off, mostly too low, and misses). Without Au and Ag r²SCAN+rVV10's error is 32%, which would miss. The 31 on bare oxides and graphite were 18% off, which passes (rev-vdW-DF2 was 29% off, and misses). The 20 prefactors of desorption were 1.5 decades off, mostly too high, which only just passes, but is no better than guessing one value for all. The 16 free-energy barriers to a first reaction on metals were 26% off, mostly too low, which misses (rev-vdW-DF2 was 26% off, mostly too low, and misses). The 14 free-energy barriers to a layer's decomposition on metals were 51% off, mostly too high, which misses, and is no better than guessing one value for all (rev-vdW-DF2 was 50% off, and misses). The worst was four times too high, in a perfect layer that left its fragments no free site, and 3 more layers gave no value. The 10 chances that a precursor reacts at a collision were 4.2 decades off, too high in 8, which misses, and is no better than guessing one value for all (rev-vdW-DF2 was 4.0 decades off, too high in 8, and misses). About half of those references are our estimates from the dose that saturates a face, whereas the calculation is for its best site. The 12 chances that H₂ or CH₄ reacts at a collision with a metal were 1.6 decades off, too high in 12, which passes (rev-vdW-DF2 was 1.0 decades off, too high in 10, and passes). The 43 full layers' densities were 27% off, which misses. On metals the outcome was right for 42 of 43 molecules that react on heating, and 18 of 27 that leave whole, which misses. Another 5 of its slowest cases hadn't ended. No rate was checked for a precursor of Mo, Ru or Hf, on a native oxide, or for any precursor on a layer. These are calculated steps on ideal slabs, and no forecast of whether or where a film grows, even where the methods agree. A rule that we built on such steps called 22 of 50 published cases of selective deposition rightly (44%), where always saying “no selectivity” gets 25."], "members": [{"member": "H₂ [hydrogen]", "note": "C₅H₁₄NSi* + H₂ → SiMe₃(NMe₂) + H*. ", "r²SCAN+rVV10": 1.35, "rev-vdW-DF2": 1.26, "optB88-vdW": 1.3}, {"member": "H₂O [water]", "note": "C₅H₁₄NSi* + H₂O → SiMe₃(NMe₂) + OH*. ", "r²SCAN+rVV10": 0.92, "rev-vdW-DF2": 0.88, "optB88-vdW": 0.85}], "agreement": {"margin": 0.03, "all methods": {"on_each_member's_sign": {"agree": 2, "disagree": 0}, "on_each_pair's_order": {"agree": 1, "disagree": 0}}, "rev-vdW-DF2 against r²SCAN+rVV10": {"on_each_member's_sign": {"agree": 2, "disagree": 0}, "on_each_pair's_order": {"agree": 1, "disagree": 0}, "mean_difference": -0.065, "mean_absolute_difference_as_percent_of_the_mean_size": 5.7, "mean_absolute_difference_in_changes_between_members_as_percent_of_their_mean_size": 11.6}, "optB88-vdW against r²SCAN+rVV10": {"on_each_member's_sign": {"agree": 2, "disagree": 0}, "on_each_pair's_order": {"agree": 1, "disagree": 0}, "mean_difference": -0.06, "mean_absolute_difference_as_percent_of_the_mean_size": 5.3, "mean_absolute_difference_in_changes_between_members_as_percent_of_their_mean_size": 4.7}}}, {"quantity": "the fastest reaction's effective free-energy barrier G at 250 °C and 10 Pa, in eV, such that its rate for a site is (kT/h) exp(−G/kT)", "methods_and_checks": ["Each member is the first loss from one small, full layer, of a molecule from its better-held half (or of the nearest pairs, for a disulfide). A molecule's going back as it came is left out of the losses by heat. Which sorts were searched depends on what lies near those molecules, such as a proton of the face's, so a difference between members may be their packings' doing. A lower path, or another reaction altogether, may exist. Plane-wave PAW DFT on slabs in the DFT code. Learned potentials proposed the structures, r²SCAN+rVV10 converged them, and any other method is a single point on those. Energies have no zero-point terms. The fastest of the searched reactions is taken for each member, by transition-state theory at 250 °C and 10 Pa, so its sort can change along the series. No rate can exceed the gas's collisions with a site. A star marks what is bound to the surface, and an amorphous face is one small patch, whose sites may not be typical. A product can fall back until its by-product leaves, or until a further step uses it up, which is assumed to take a second. An H atom that splits off an arriving molecule on a metal is assumed not to return. This method's transition states missed our check against measurements: r²SCAN+rVV10 put 18 of 19, mostly of small molecules on silicon and metals, lower against the gas than experiments do, and was off by 0.38 eV on average (76% of their mean size, or 3.7 decades in a rate at 250 °C), and rev-vdW-DF2 by 0.30 eV (59%). A second check judged r²SCAN+rVV10's mean errors by pass marks that we fixed beforehand. Its measurements are mostly of small molecules, and its desorptions mostly of weakly bound ones, near 200 K. The 55 free-energy barriers to desorption from metals were 22% off, mostly too high, which passes, but is no better than guessing one value for all (rev-vdW-DF2 was 30% off, mostly too low, and misses). Without Au and Ag r²SCAN+rVV10's error is 32%, which would miss. The 31 on bare oxides and graphite were 18% off, which passes (rev-vdW-DF2 was 29% off, and misses). The 20 prefactors of desorption were 1.5 decades off, mostly too high, which only just passes, but is no better than guessing one value for all. The 16 free-energy barriers to a first reaction on metals were 26% off, mostly too low, which misses (rev-vdW-DF2 was 26% off, mostly too low, and misses). The 14 free-energy barriers to a layer's decomposition on metals were 51% off, mostly too high, which misses, and is no better than guessing one value for all (rev-vdW-DF2 was 50% off, and misses). The worst was four times too high, in a perfect layer that left its fragments no free site, and 3 more layers gave no value. The 10 chances that a precursor reacts at a collision were 4.2 decades off, too high in 8, which misses, and is no better than guessing one value for all (rev-vdW-DF2 was 4.0 decades off, too high in 8, and misses). About half of those references are our estimates from the dose that saturates a face, whereas the calculation is for its best site. The 12 chances that H₂ or CH₄ reacts at a collision with a metal were 1.6 decades off, too high in 12, which passes (rev-vdW-DF2 was 1.0 decades off, too high in 10, and passes). The 43 full layers' densities were 27% off, which misses. On metals the outcome was right for 42 of 43 molecules that react on heating, and 18 of 27 that leave whole, which misses. Another 5 of its slowest cases hadn't ended. No rate was checked for a precursor of Mo, Ru or Hf, on a native oxide, or for any precursor on a layer. These are calculated steps on ideal slabs, and no forecast of whether or where a film grows, even where the methods agree. A rule that we built on such steps called 22 of 50 published cases of selective deposition rightly (44%), where always saying “no selectivity” gets 25."], "members": [{"member": "H₂ [hydrogen]", "note": "C₅H₁₄NSi* + H₂ → SiMe₃(NMe₂) + H*. In r²SCAN+rVV10 that rate is 10^-6.7 s⁻¹. ", "r²SCAN+rVV10": 2.05, "rev-vdW-DF2": 1.99, "optB88-vdW": 2.04}, {"member": "H₂O [water]", "note": "C₅H₁₄NSi* + H₂O → SiMe₃(NMe₂) + OH*. In r²SCAN+rVV10 that rate is 10^1.3 s⁻¹. ", "r²SCAN+rVV10": 1.22, "rev-vdW-DF2": 1.23, "optB88-vdW": 1.18}], "agreement": {"margin": 0.05, "all methods": {"on_each_member's_sign": {"agree": 2, "disagree": 0}, "on_each_pair's_order": {"agree": 1, "disagree": 0}}, "rev-vdW-DF2 against r²SCAN+rVV10": {"on_each_member's_sign": {"agree": 2, "disagree": 0}, "on_each_pair's_order": {"agree": 1, "disagree": 0}, "mean_difference": -0.025, "mean_absolute_difference_as_percent_of_the_mean_size": 2.1, "mean_absolute_difference_in_changes_between_members_as_percent_of_their_mean_size": 8.4}, "optB88-vdW against r²SCAN+rVV10": {"on_each_member's_sign": {"agree": 2, "disagree": 0}, "on_each_pair's_order": {"agree": 1, "disagree": 0}, "mean_difference": -0.025, "mean_absolute_difference_as_percent_of_the_mean_size": 1.5, "mean_absolute_difference_in_changes_between_members_as_percent_of_their_mean_size": 3.6}}}]}